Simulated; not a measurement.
{"formula": "Zn2TeSe", "space_group": "P-4m2", "property": "point defect", "of": {"defect": "F on Te's site"}, "method": {"name": "HSE06 supercell at one k-point, with the atoms held where r²SCAN+rVV10 left them after a search in PBEsol, and corrected for its size", "program": "VASP 6.6.1, with our DFT code for the band gap and the permittivities, and pydefect 0.10.1 for the correction", "known_error": "Twenty donors' levels were 0.13 eV from measured ones on average, but the eight deeper than 0.1 eV were 0.3 off and the worst 1.2."}, "notes": ["Charges from +1 to −1 were calculated, in a supercell of 48 atoms whose images lie 11.0 Å apart. There, at one mean-value k-point, away from Γ, VASP relaxed eight defect structures with PBEsol, and then, with r²SCAN+rVV10, the best at each charge that the defect held. A relaxation stops, often at its first step in the second functional, once it is predicted to gain under 4 meV more in the first or 8 meV in the second, and that gain is counted. One that runs out of steps may have up to 50 meV left. The size correction (after Kumagai and Oba) uses a static permittivity of 9.9 to 10.1 by axis.", "Only the nearest neighbours are listed, so longer bonds may be left out.", "The remaining notes are on the crystal's structure and ground state.", "The gap in r²SCAN+rVV10 is typically 20 to 30% too narrow, by our tests.", "With spin–orbit coupling a gap in r²SCAN+rVV10 is usually too narrow, so it needn't be nearer the real one than the gap without."], "caution": "The crystal's structure or ground state is in some doubt; see the notes after the results.", "values": {"host_band_gap_eV": 1.99, "stable_charges": [1, -1], "transition_levels": [{"charges": "+1/-1", "above_valence_band_eV": 1.39, "below_conduction_band_eV": 0.6}]}, "structure": {"cell": {"a": 4.152, "c": 5.847}, "sites": [["Zn", "2g", 0, 0.5, 0.2686], ["Te", "1a", 0, 0, 0], ["Se", "1c", 0.5, 0.5, 0.5]], "relaxed_in": "r²SCAN+rVV10", "starting_structure": "an ordered model of a disordered alloy, made by putting other elements into a structure from the Materials Project or the Crystallography Open Database and relaxing it with the learned potential PET-OMat"}, "ground_state": {"method": "r²SCAN+rVV10", "program": "our DFT code", "energy_above_hull_meV_per_atom": 25, "magnetic_order": "none"}, "repeats": [{"of": "the study of a defect in HSE06", "report": ["Our DFT code repeated one HSE06 run for each charge that counts, on the structure that was picked from VASP's runs, with its own PAW files. Counting from the valence-band top, it has (+1/−1) at 1.38 eV (1.39 eV). VASP's values are in brackets. The gap, the step from the supercell's k-point to the true valence-band top and the permittivity weren't repeated. Our DFT code's orbitals weren't examined, so VASP's runs decide which states count."], "run_times": {"this_calculation": ["Our DFT code, HSE06 single point, 4 runs (48 atoms, 1 k-point): from 71 s to 3.6 min (both of those: charged cell) on 16 vCPUs, summing to 8.2 min.", "pydefect, finite-size charge corrections, 2 runs: 2 s each on 4 vCPUs (Intel Xeon).", "Our DFT code, r²SCAN+rVV10 single point with band energies (4 atoms, 245 k-points, bands at 26 k-points): 8 s on 4 vCPUs (AMD EPYC).", "Together these used 2.2 vCPU-hours."]}}], "notes_on_the_results": {"notes": ["VASP then ran HSE06 on three of the defect's structures and on the perfect cell, with the atoms held. Those are the states that were stable in r²SCAN or might become so, and the hybrid hasn't tested any other charge. The valence-band top is the perfect cell's highest level, moved by r²SCAN's step from its k-point to the true top, and the gap of 2.0 eV is HSE06's by our DFT code. These values leave out spin–orbit coupling, which narrows the ground state's gap by 0.23 eV.", "As the Fermi level rises through the gap, the defect's charge goes from +1 to −1. (+1/−1) lies 1.39 eV above the valence-band top and 0.60 eV below the conduction-band bottom. It takes more than one electron at once (negative U), and there the charge 0 lies 0.43 eV higher.", "Counting from the valence-band top, the study from r²SCAN+rVV10's energies, in the same gap, has (+1/−1) at 1.22 eV.", "At a charge of +1, it has 2 Zn at 1.98 Å, where Te had 4 Zn at 2.60 Å, and lies 0.9 Å off the site. At a charge of −1, it has 2 Zn at 1.98 Å, where Te had 4 Zn at 2.60 Å, and lies 1.3 Å off the site, and 2 Zn atoms have moved 0.8 to 0.9 Å towards the defect's site.", "The remaining notes are on the crystal's structure and ground state.", "Another structure of this formula, one from Alexandria in space group I-42d, lies 11 meV per atom below the crystal."]}, "run_times": {"this_property": ["Our DFT code, r²SCAN single point, 2 runs (4 atoms): 8 s (96 k-points) and 14 s (392 k-points) on 4 vCPUs (Intel Xeon).", "Our DFT code, r²SCAN single point with band energies, 3 runs (4 atoms): from 7 s (96 k-points, bands at 3 k-points) to 19 s (96 k-points, bands at 78 k-points) on 4 vCPUs (Intel Xeon), summing to 35 s.", "Our DFT code, HSE06 single point with band energies (4 atoms, 108 k-points, bands at 1 k-point): 13 s on 16 vCPUs (AMD EPYC).", "Our DFT code, r²SCAN DFPT Γ-point phonons, permittivity and Born charges with their ground state (4 atoms, 150 k-points, 968-point k-mesh for the density and further k-points of its own for the field's response): 1.9 min on 4 vCPUs (Intel Xeon).", "pydefect, finite-size charge corrections, 9 runs: 2 to 3 s each on 4 vCPUs (Intel Xeon), summing to 20 s.", "Its runs, timed or not, include those on the perfect crystal, and the semilocal search for the defect's structures."]}}